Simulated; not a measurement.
{"formula": "Fr2ScF5", "space_group": "P4/mmm", "property": "refractive index and optical absorption", "method": {"name": "r²SCAN with spin–orbit coupling, by independent particles, with the shift that would give HSE06's gap without the coupling, and without excitons, local fields or phonons", "program": "dft", "known_error": "In our tests it missed 15 measured gaps of compounds of Tl, Pb or Bi by 0.4 eV on average, mostly too low, and eight refractive indices were 4% too high."}, "notes": ["Each transition is smeared by 0.1 eV, which limits how well an onset is placed.", "The onsets rest on HSE06's gap, which is too narrow in such halides, and leave out excitons, which lower a real edge and so take back part of that error. In our tests on five, that gap lay from 1.5 eV under the measured edge of absorption to 0.3 above it.", "The remaining notes are on the crystal's structure and ground state.", "Nearly all the compounds of Fr from which the hull is built are copies of like elements' compounds, so a missing competing phase is likelier than usual.", "The gap of a halide in r²SCAN is typically 25 to 35% too narrow, by our tests."], "structure": {"cell": {"a": 6.839, "c": 4.153}, "sites": [["Fr", "2e", 0, 0.5, 0.5], ["Sc", "1a", 0, 0, 0], ["F", "1b", 0, 0, 0.5], ["F", "4j", 0.2065, 0.2065, 0]], "relaxed_in": "r²SCAN", "starting_structure": "a guess, made by putting other elements into another crystal's structure, with its cell estimated from like compounds, by learned potentials and a fit to DFT's volumes"}, "values": {"refractive_index_at_long_wavelengths": 1.49, "electronic_permittivity": 2.23, "refractive_index_at_589_nm": 1.5, "refractive_index_at_589_nm_by_polarisation": {"across c": 1.51, "along c": 1.5}, "birefringence_at_long_wavelengths": 0.011, "birefringence_at_589_nm": 0.012, "abbe_number": 72, "onset_of_direct_absorption_at_1_per_μm_eV": 7.75, "onset_above_band_gap_eV": 0.07, "onset_of_direct_absorption_at_10_per_μm_eV": 8.6, "direct_absorption_at_589_nm_per_μm": 0, "efficiency_of_an_ideal_solar_cell_0.5_μm_thick_by_direct_absorption_percent": 0.0}, "ground_state": {"method": "r²SCAN", "program": "dft", "energy_above_hull_meV_per_atom": 0, "magnetic_order": "none"}, "notes_on_the_results": {"notes": ["Every transition is moved up by 1.03 eV, which without the coupling would make the least direct gap 7.93 eV, as in HSE06. The coupling narrows r²SCAN's least direct gap by 0.23 eV, to 6.66 eV, which the shift makes 7.69 eV. It narrows r²SCAN's band gap by 0.09 eV, and the same change turns the 7.77 eV in HSE06 into 7.68 eV.", "All polarisations reach 1 per μm together, at 7.75 eV.", "Up to 15 eV, the mean ε₂, smoothed by 0.1 eV, has peaks of 1.7 at 8.9 eV, 3.3 at 11.5 eV and 2.4 at 14.5 eV.", "Without the coupling, by the same functional and shift, absorption would reach 1 per μm at 7.99 eV, which is 0.22 eV above its band gap of 7.77 eV; the spread between polarisations would be 0.09 eV; the index at 589 nm would be 1.50; the Abbe number would be 75.0; a film's efficiency would be 0.0%.", "HSE06's own gap with the coupling is 7.52 eV, where this spectrum takes 7.68."]}, "run_times": {"this_property": ["r²SCAN single point (8 atoms, 48 k-points): 4 s on 4 vCPUs (AMD EPYC).", "HSE06 single point with band energies (8 atoms, 45 k-points, bands at 6 k-points): 9 s on 16 vCPUs (Intel Xeon).", "r²SCAN+SOC single point with band energies (8 atoms, 48 k-points, with a search for the band edges over many further k-points): 54 s on 16 vCPUs (Intel Xeon).", "r²SCAN+SOC single point with independent-particle optics (8 atoms, 108 k-points, 13,500-point k-mesh for the optics, 94 empty bands): 34 min on 32 vCPUs (Intel Xeon).", "r²SCAN single point with independent-particle optics (8 atoms, 108 k-points, 13,500-point k-mesh for the optics, 47 empty bands): 3.0 min on 16 vCPUs (Intel Xeon).", "r²SCAN single point with independent-particle optics (8 atoms, 80 k-points, 47 empty bands, k·p interpolation between the k-points): 94 s on 4 vCPUs (AMD EPYC).", "Together these used 19 vCPU-hours."]}}